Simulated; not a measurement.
{"material": "amorphous WO₃", "defect": "interstitial O", "method": "These results are calculated by density functional theory, in the hybrid HSE06 unless a key names another functional. The film is modelled by 6 periodic cells, with no surface, which were chosen from 7 for a low energy and a wide gap. First the learned potential PET-MAD-S 1.6 quenched them from the melt at about 70 K/ps, with springs to keep hot anions from pairing. r²SCAN then aged each by keeping whichever of over 100 local disturbances lowered it, and r²SCAN+rVV10 relaxed it to zero stress. Plain r²SCAN then relaxed its atoms once more. Each site is a random hollow of a cell. The film only relaxes about the defect, and isn't melted or annealed with it. The search can move the defect by a bond or more, and to another place at each charge. Our plane-wave PAW DFT code relaxed each charge at fixed volume and spin, first in r²SCAN (500 eV) from distorted starts and from the neighbouring charges' structures, and then in HSE06 (450 eV) from the best of those, at Γ. Spin–orbit coupling and zero-point motion are left out. Charged cells have Kumagai and Oba's correction, and vertical levels that of Gake et al., both in our own code, with the film's dielectric constants from perturbation theory in r²SCAN, at Γ in one to three of its cells.", "known_error": "In our tests, mostly on vacancies, H and main-group guests in oxides and nitrides, a site's thermodynamic level in HSE06 moved by 0.05 eV in VASP at the same structures (root mean square), by 0.2 in a cell four times as large, and by 0.2 with 60% more starts, which moved a mean of six sites by 0.1. Most hardly moved, and a few by 1 eV or more. Those starts moved HSE06's vertical levels by 0.4 eV, and formation energies in both HSE06 and r²SCAN by 0.2, apart from two sites in Si₃N₄. Where we compared them, HSE06's gaps of such cells lay from about 1.5 eV under measured ones (SiO₂ and AlN) to about 1 over (Nb₂O₅), so whether a level near an edge is in a real film's gap isn't settled.", "check_against_measurements": "In HSE06, eleven vertical levels in amorphous oxides were 0.9 eV from measured absorption, photoemission and detrapping energies (root mean square), which misses our bar of 0.6, though an absorption also has the attraction that these leave out. The error in a change was 1.2 eV, against 2.1 for predicting none. HSE06's thermodynamic levels in two silicate glasses failed against redox potentials in melts: under 80% of pairs were in order, and changes were worse than predicting none. A melt compensates each charge and these cells don't, and the errors follow the defect's charge, by about 1 eV for each unit.", "definitions": "A level is the Fermi level at which two relaxed charges are equal in energy, whatever barrier lies between them. A vertical level keeps the atoms of its first charge, and has no attraction between electron and hole. Each method's edges are its own highest filled and lowest empty levels of the same cell with nothing added. They can be tail states, and they and the film's own traps can lie on the miscoordinated atoms that a fast quench leaves. U is the level at which a charge gains an electron less that at which it loses one. It is given only at sites where every carrier is on or beside the defect, so its mean needn't be the difference of the mean levels. A carrier counts as spread if under about half of it lies in a sphere of 15 atoms' volume. So small a cell can't hold a shallow, hydrogen-like state. A state with no unpaired electron is spin-restricted. Each method has its own state of each charge, which is the lowest that it found, except that one with a spread carrier has to be 0.7 eV lower to count, and one with a carrier trapped elsewhere 0.5 eV. Charges that weren't tried can be lower, as the film itself can trap further carriers. A bond is any contact within 0.45 Å of the covalent radii's sum that no third atom bridges at over 80°. Formation energies have the Fermi level at the method's own valence edge, and exchange atoms with O₂ molecules. They leave out what the glass itself gained, where undoing the defect shows a gain.", "charges_tried": ["+1", "0", "−1", "−2"], "sites": 6, "levels": [{"charges": "+1/0", "above_valence_edge_in_hse06_ev": {"mean": 2.06, "standard_deviation": 0.34, "sites": 6}, "below_conduction_edge_in_hse06_ev": {"mean": 1.7, "standard_deviation": 0.23, "sites": 6}, "above_valence_edge_by_site_in_hse06_ev": [2.48, 2.36, 1.82, 2.26, 1.71, 1.75], "above_valence_edge_in_r2scan_ev": {"mean": 1.27, "standard_deviation": 0.32, "sites": 6}}, {"charges": "0/−1", "above_valence_edge_in_hse06_ev": {"mean": 2.63, "standard_deviation": 0.35, "sites": 6}, "below_conduction_edge_in_hse06_ev": {"mean": 1.14, "standard_deviation": 0.4, "sites": 6}, "above_valence_edge_by_site_in_hse06_ev": [2.33, 2.71, 2.43, 2.95, 3.11, 2.25], "above_valence_edge_where_all_carriers_are_on_or_beside_the_defect_in_hse06_ev": {"mean": 2.71, "standard_deviation": 0.33, "sites": 5}, "above_valence_edge_in_r2scan_ev": {"mean": 1.72, "standard_deviation": 0.38, "sites": 6}, "notes_on_hse06": ["At 4 of the 6 sites neither charge is the lowest anywhere in the gap.", "At 1 of the 6 sites a carrier lies mainly on the film's atoms beyond the defect's first neighbours at charge −1, in a trap that the film has anyway or that the defect made, or the defect has moved."]}, {"charges": "−1/−2", "above_valence_edge_in_hse06_ev": {"mean": 1.48, "standard_deviation": 0.35, "sites": 6}, "below_conduction_edge_in_hse06_ev": {"mean": 2.28, "standard_deviation": 0.34, "sites": 6}, "above_valence_edge_by_site_in_hse06_ev": [1.59, 1.85, 1.01, 1.28, 1.88, 1.3], "above_valence_edge_where_all_carriers_are_on_or_beside_the_defect_in_hse06_ev": {"mean": 1.52, "standard_deviation": 0.37, "sites": 5}, "above_valence_edge_in_r2scan_ev": {"mean": 0.7, "standard_deviation": 0.38, "sites": 6}, "notes_on_hse06": ["At 1 of the 6 sites a carrier lies mainly on the film's atoms beyond the defect's first neighbours at charge −1, in a trap that the film has anyway or that the defect made, or the defect has moved."]}, {"charges": "+1/−1", "above_valence_edge_in_hse06_ev": {"mean": 2.35, "standard_deviation": 0.24, "sites": 6}, "below_conduction_edge_in_hse06_ev": {"mean": 1.42, "standard_deviation": 0.2, "sites": 6}, "above_valence_edge_by_site_in_hse06_ev": [2.4, 2.54, 2.13, 2.61, 2.41, 2.0], "above_valence_edge_where_all_carriers_are_on_or_beside_the_defect_in_hse06_ev": {"mean": 2.42, "standard_deviation": 0.18, "sites": 5}, "above_valence_edge_in_r2scan_ev": {"mean": 1.5, "standard_deviation": 0.28, "sites": 6}, "notes_on_hse06": ["At 1 of the 6 sites a carrier lies mainly on the film's atoms beyond the defect's first neighbours at charge −1, in a trap that the film has anyway or that the defect made, or the defect has moved."]}, {"charges": "0/−2", "above_valence_edge_in_hse06_ev": {"mean": 2.06, "standard_deviation": 0.3, "sites": 6}, "below_conduction_edge_in_hse06_ev": {"mean": 1.71, "standard_deviation": 0.32, "sites": 6}, "above_valence_edge_by_site_in_hse06_ev": [1.96, 2.28, 1.72, 2.12, 2.49, 1.78], "above_valence_edge_in_r2scan_ev": {"mean": 1.21, "standard_deviation": 0.35, "sites": 6}}, {"charges": "+1/−2", "above_valence_edge_in_hse06_ev": {"mean": 2.06, "standard_deviation": 0.24, "sites": 6}, "below_conduction_edge_in_hse06_ev": {"mean": 1.71, "standard_deviation": 0.21, "sites": 6}, "above_valence_edge_by_site_in_hse06_ev": [2.13, 2.31, 1.76, 2.16, 2.23, 1.77], "above_valence_edge_in_r2scan_ev": {"mean": 1.23, "standard_deviation": 0.29, "sites": 6}}], "vertical_levels": [{"from_charge": "+1", "to_charge": "0", "above_valence_edge_in_hse06_ev": {"mean": 3.86, "standard_deviation": 0.35, "sites": 5}, "below_conduction_edge_in_hse06_ev": {"mean": -0.11, "standard_deviation": 0.2, "sites": 5}, "above_valence_edge_by_site_in_hse06_ev": [null, 4.32, 3.49, 4.03, 3.53, 3.91], "notes_on_hse06": ["At 1 of the 6 sites there is no value, as a carrier lay away from the defect, the orbital nearest the gap wasn't the defect's, the changed state wasn't found on it, or a calculation failed. The mean leaves such sites out.", "At 3 of the 6 sites it lies within the conduction band."]}, {"from_charge": "0", "to_charge": "+1", "above_valence_edge_in_hse06_ev": {"mean": 0.26, "standard_deviation": 0.25, "sites": 4}, "below_conduction_edge_in_hse06_ev": {"mean": 3.55, "standard_deviation": 0.3, "sites": 4}, "above_valence_edge_by_site_in_hse06_ev": [0.58, -0.03, 0.2, 0.29, null, null], "notes_on_hse06": ["At 1 of the 6 sites it lies within the valence band.", "At 2 of the 6 sites there is no value, as a carrier lay away from the defect, the orbital nearest the gap wasn't the defect's, the changed state wasn't found on it, or a calculation failed. The mean leaves such sites out."]}, {"from_charge": "−1", "to_charge": "−2", "above_valence_edge_in_hse06_ev": {"mean": 3.57, "standard_deviation": 0.49, "sites": 5}, "below_conduction_edge_in_hse06_ev": {"mean": 0.2, "standard_deviation": 0.41, "sites": 5}, "above_valence_edge_by_site_in_hse06_ev": [3.98, 3.75, 2.73, 3.63, 3.74, null], "notes_on_hse06": ["At 2 of the 6 sites it lies within the conduction band.", "At 1 of the 6 sites there is no value, as a carrier lay away from the defect, the orbital nearest the gap wasn't the defect's, the changed state wasn't found on it, or a calculation failed. The mean leaves such sites out."]}, {"from_charge": "−2", "to_charge": "−1", "above_valence_edge_in_hse06_ev": {"mean": 0.28, "standard_deviation": 0.37, "sites": 3}, "below_conduction_edge_in_hse06_ev": {"mean": 3.42, "standard_deviation": 0.31, "sites": 3}, "above_valence_edge_by_site_in_hse06_ev": [null, 0.52, -0.14, null, 0.48, null], "notes_on_hse06": ["At 3 of the 6 sites there is no value, as a carrier lay away from the defect, the orbital nearest the gap wasn't the defect's, the changed state wasn't found on it, or a calculation failed. The mean leaves such sites out.", "At 1 of the 6 sites it lies within the valence band."]}], "u_by_charge_in_hse06_ev": {"0": {"mean": 0.58, "standard_deviation": 0.57, "sites": 5}, "−1": {"mean": -1.19, "standard_deviation": 0.39, "sites": 5}}, "states_in_hse06": [{"charge": "+1", "sites_by_where_its_carriers_lie": {"on or beside the defect": 6}, "sites_where_it_is_the_lowest_of_the_charges_tried_somewhere_in_the_gap": 6, "sites_by_unpaired_electrons": {"1": 6}, "sites_by_element_with_most_spin": {"O": 6}, "sites_with_a_new_bond_between_anions": {"O–O": 6}, "formation_energy_in_hse06_ev": {"mean": -1.04, "standard_deviation": 0.21, "sites": 6}, "formation_energy_in_r2scan_ev": {"mean": -0.38, "standard_deviation": 0.23, "sites": 6}}, {"charge": "0", "sites_by_where_its_carriers_lie": {"on or beside the defect": 6}, "sites_where_it_is_the_lowest_of_the_charges_tried_somewhere_in_the_gap": 2, "sites_by_unpaired_electrons": {"0": 6}, "sites_with_a_new_bond_between_anions": {"O–O": 6}, "formation_energy_in_hse06_ev": {"mean": 1.02, "standard_deviation": 0.25, "sites": 6}, "formation_energy_in_r2scan_ev": {"mean": 0.89, "standard_deviation": 0.24, "sites": 6}}, {"charge": "−1", "sites_by_where_its_carriers_lie": {"on or beside the defect": 5, "some trapped elsewhere in the film": 1}, "sites_where_it_is_the_lowest_of_the_charges_tried_somewhere_in_the_gap": 0, "sites_by_unpaired_electrons": {"1": 6}, "sites_by_element_with_most_spin": {"O": 6}, "formation_energy_in_hse06_ev": {"mean": 3.65, "standard_deviation": 0.3, "sites": 6}, "formation_energy_in_r2scan_ev": {"mean": 2.62, "standard_deviation": 0.4, "sites": 6}}, {"charge": "−2", "sites_where_it_is_the_lowest_of_the_charges_tried_somewhere_in_the_gap": 6, "sites_by_unpaired_electrons": {"0": 6}, "formation_energy_in_hse06_ev": {"mean": 5.14, "standard_deviation": 0.6, "sites": 6}, "formation_energy_in_r2scan_ev": {"mean": 3.32, "standard_deviation": 0.72, "sites": 6}}], "film": {"cells": 6, "atoms_in_a_cell": {"O": 81, "W": 27}, "atoms_of_all_its_cells_by_number_of_bonds_in_r2scan": {"O": {"1": 110, "2": 355, "3": 20, "4": 1}, "W": {"4": 9, "5": 70, "6": 83}}, "density_in_r2scan_rvv10_g_per_cm3": 5.28, "static_dielectric_constant_in_r2scan": 15.91, "electronic_dielectric_constant_in_r2scan": 3.56, "gap_in_hse06_ev": 3.77, "gap_in_r2scan_ev": 2.71, "cells_found_to_trap_one_hole_stably_with_nothing_added_in_hse06": "6 of 6", "level_of_that_hole_above_valence_edge_in_hse06_ev": {"mean": 0.99, "standard_deviation": 0.1, "sites": 6}, "cells_found_to_trap_one_electron_stably_with_nothing_added_in_hse06": "6 of 6", "level_of_that_electron_above_valence_edge_in_hse06_ev": {"mean": 3.38, "standard_deviation": 0.18, "sites": 6}}, "run_times": ["a batch of r²SCAN relaxations in our DFT code, 192 runs (108 to 109 atoms): 14 to 2,417 s each on 16 vCPUs (AMD EPYC, Intel Xeon).", "a batch of HSE06 relaxations in our DFT code, 52 runs (2 to 109 atoms): 22 to 861 s each on 16 vCPUs (AMD EPYC).", "a batch of HSE06 single points in our DFT code, 6 runs (109 atoms): 312 to 15,060 s each on 16 vCPUs (AMD EPYC)."]}